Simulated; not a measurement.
{"film": "amorphous In–Ga–Zn oxide (In:Ga:Zn = 2:1:1)", "defect": "one added H", "series": "Added H atoms in amorphous In–Ga–Zn oxide (In:Ga:Zn = 2:1:1), from site to site", "method": "Plane-wave PAW DFT in our DFT code, at the one k-point (¼, ¼, ¼) and at the film's own fixed lattice. r²SCAN found the structures, with the middle of a smooth cutoff at 330 eV in the searches and then at 540 eV. HSE06, DD-PBE0 and HISS are single points at those structures, at 510 eV. DD-PBE0 has 1/ε∞ = 0.267 of exact exchange, by the film's calculated ε∞, and HISS is a double range-separated hybrid. An even number of electrons was relaxed without spin, and then tested for a lower magnetic state in r²SCAN, but in the hybrids only at saddles with a narrow gap. \"HSE06, relaxed\" is no single point, but has each structure converged again in HSE06. At each charge DFT relaxed starting structures about the site, and for a full shell that stayed there a learned potential proposed more. The lowest form at the site was taken, which needn't be the lowest in the cell. Where hops were searched, it then settled, step by step, into any lower minimum that it reaches with its electrons kept, either over less than 0.2 eV or, if that minimum is no hop away, by a way no higher than its lowest hop. Values are for the settled form unless they say otherwise. H was searched throughout one sphere, of radius 3.5 Å about an O, so its forms lie at different places. At +1 it's a hydroxyl. At −1 it was searched as H⁻ on metal, and separately as a hydroxyl beside two electrons that metals trap within 4.2 Å of the H, and a level takes the lower of those in each method unless it says otherwise. That second search mostly began by drawing two metals together as the O between them made way. It had no learned potential, hops or settling, so how fast its form arises is unknown, and charge 0 wasn't started from it. A hop moves an O or H by over 1.5 Å to another site, or changes what an H is bonded to. It keeps any trapped electrons at every minimum and saddle on its way, and in r²SCAN has a barrier back of at least 0.15 eV. Its barrier is r²SCAN's highest saddle over the start, with no zero-point energy or correction for images. Where it has several, those within 0.1 eV of that one were tested too, and some lower ones, as where its prefactor is large. Its rate adds the waiting time over any of them that lengthens the wait by a quarter or more in some method. An untested one may still be the slowest. A rate is along that one way, and counts no time in any minimum but the start. A hop's end may fall further. A single hop may be undone, so these aren't the activation energies of diffusion. Climbing-image nudged elastic bands (NEBs) ran towards the likeliest neighbouring minima. A saddle was sought at each hump, and any that converged was relaxed down both sides, until saddles, or NEBs with no hump, joined the two ends, or a few rounds had run. The lowest hops found are given, with each sort of end in turn. Rates are from harmonic transition-state theory with quantum modes and no thermal expansion, times Skodje and Truhlar's tunnelling factor for a parabolic barrier. A prefactor is one saddle's rate divided by exp(−barrier/kT), so it includes the zero-point energy, which the barrier leaves out. Every method's rate has r²SCAN's prefactor, in which any other mode within 15 cm⁻¹ of zero counts as 15. The modes are the whole cell's, at the lower cutoff. Structures and charges are r²SCAN's. In, Ga and Zn count as bonded to O within 2.65, 2.35 and 2.5 Å, and to H within 2.45, 2.2 and 2.25. A bond to O is broken or made if it passes that by 0.15 Å on both sides. Coordinates are in Å from the O, the vacant site, the H or the middle of two H.", "film's_making": "The film is modelled by 8 cubic, periodic and stoichiometric cells of 171 atoms, with no surface and no hydrogen of their own. A learned potential cooled each from a melt, at 10 K/ps from 1,900 to 700 K, at no pressure. r²SCAN relaxed the cells to zero pressure, though a cube keeps a shear stress of about 1 GPa, and aged them: it put a vacancy (neutral, and +2) or a proton at each O, or a hydride beside each metal atom, relaxed, undid that and relaxed again, and kept any form that was over 0.04 eV lower with no O–O or metal–metal bond. A wider search can still find lower ones. A sputtered or ALD film isn't made so, and its structure may differ.", "known_errors": "At 34 sites r²SCAN's search was repeated with twice the effort and another seed. Of their 50 lowest barriers, 37 stayed within 0.05 eV. The rest moved by a median of 24%, and three several-fold, mostly as the defect began in another form. At the full cutoff and with opposite finite differences, 12 hops' r²SCAN prefactors moved by 0.08 of a decade (root mean square; 20%), but the harmonic approximation itself wasn't tested. Converged again in cells eight times as large, in r²SCAN at the lower cutoff, 61 barriers moved by 0.10 eV (root mean square; 12% of their mean), and most where the defect rearranges the film widely. Nine more had saddles whose filled level lay over r²SCAN's conduction edge or within 0.3 eV of it, and at least four of those ionised. Even with their electrons kept at the defect, the nine fell by 25% on average (17% in HSE06 at those structures), and two by over 75%. At the same structures, 31 r²SCAN barriers differed in VASP by 0.05 eV (root mean square; 6%). Against the RPA at the same structures, 36 barriers of defects with H were on average 12% lower in r²SCAN, and 7 to 8% in HSE06 and DD-PBE0, while HISS's scattered by 12%. For 24 of bare vacancies, the root mean square difference was 5% in HSE06 and DD-PBE0, 10% in r²SCAN and 14% in HISS. ", "lab_check": "We found no measurement of single hops in a film, or of H⁻'s, so only H⁺'s long-range diffusion was tested. For H⁺ in crystalline In₂O₃, HSE06's diffusivity at 450 °C was 6 times the measured one, within our bar of 30 times, but its activation energy was 44% (0.21 eV) too high, which misses our bar of 25%. In amorphous InGaZnO₄, HSE06's diffusivity (a geometric mean of eight cells) was off from four measured ones by a factor of 12 (from the logarithms' root mean square), within the bar of 30, being about 12 times too low at 100 °C and 19 times too high at 400. Its activation energy was 54% (0.44 eV) over the slope through those four, which misses the bar of 25%, and the other methods' were 46 to 68% over. The search was widened after the first comparison, in which HSE06 had a factor of 14 and 61%. The four are from one study, by way of a later paper's figure, of films rich in H whose ratio we took to be 1:1:1, and don't lie on one line: deuterium's slope up to 200 °C is 0.89 eV, and H's from 300 °C is 1.29. In crystalline ZnO, where we set no bar as measured slopes disagree, HSE06's diffusivity at 300 °C was about 85 times two measured ones, which traps may lower. Models of films' anneals and transistors' drift that were built on like calculations have missed their tests against measurements.", "cell": {"atoms": "In36 Ga18 Zn18 O99", "side_Å": 13.19, "film's_density_g/cm³": 6.1}, "site": "cell 5, site 77, an O that was chosen at random, apart from its cell's others", "charges": [{"charge": "+1", "start": {"hydrogen_is": "a hydroxyl", "hydrogen": [{"nearest_O_Å": 0.977, "next_O_Å": 2.16, "between_those_O_Å": 2.83, "nearest_O's_metals": "In at 2.20 Å (5 O), Zn at 2.27 Å (4 O), In at 2.49 Å (6 O)", "Bader_charge_e": 0.58}]}, "search": "16 relaxations at neighbouring places, 49 NEBs and 62 saddles", "hops": [{"hop": "the proton moves to another O", "saddles_on_the_way": 1, "H_moves_Å": [1.58], "film's_change": {"furthest_move": "O by 0.42 Å"}, "saddle": {"its_unstable_mode_moves_most": "H", "hydrogen": [{"nearest_O_Å": 1.153, "next_O_Å": 1.36, "between_those_O_Å": 2.45, "nearest_O's_metals": "Ga at 1.89 Å (4 O), In at 2.24 Å (6 O), In at 2.28 Å (5 O)", "Bader_charge_e": 0.61}], "atoms_within_3.5_Å_of_the_moving_H_xyz": "H 0.00 0.00 0.00; O 0.08 -0.50 -1.04; O -0.54 0.17 1.23; In -1.34 -1.81 0.09; Ga -1.18 0.46 -2.09; Zn 0.61 -1.11 2.40; O -2.65 -0.15 -1.04; O 0.31 -2.61 1.22; O 2.37 1.56 0.63; In -1.24 2.14 1.68; In 1.74 -1.96 -1.58; O -0.90 2.25 -2.14; Zn 1.32 2.95 -0.27", "imaginary_wavenumber_cm⁻¹": 847}, "end": {"hydrogen_is": "a hydroxyl", "hydrogen": [{"nearest_O_Å": 0.975, "next_O_Å": 2.49, "between_those_O_Å": 3.46, "nearest_O's_metals": "Ga at 1.93 Å (4 O), In at 2.32 Å (6 O), In at 2.35 Å (5 O)", "Bader_charge_e": 0.61}]}, "end_over_the_start_eV": {"r²SCAN": 0.27, "HSE06": 0.3, "DD-PBE0": 0.3, "HISS": 0.31, "HSE06, relaxed": 0.3}, "barrier_eV": {"r²SCAN": 0.59, "HSE06": 0.63, "DD-PBE0": 0.64, "HISS": 0.72, "HSE06, relaxed": 0.63}, "barrier's_range_across_methods": {"eV": 0.13, "percent_of_their_mean": 20}, "zero-point_change_eV": -0.12, "rates": {"100 °C": {"prefactor_THz": 120.0, "log10_of_the_rate_per_second": {"r²SCAN": 6.1, "HSE06": 5.6, "DD-PBE0": 5.4, "HISS": 4.3, "HSE06, relaxed": 5.5}, "range_in_decades": 1.8, "H's_rate_over_D's": 4.2}, "250 °C": {"prefactor_THz": 34.0, "log10_of_the_rate_per_second": {"r²SCAN": 7.8, "HSE06": 7.5, "DD-PBE0": 7.4, "HISS": 6.6, "HSE06, relaxed": 7.4}, "range_in_decades": 1.3, "H's_rate_over_D's": 2.8}, "400 °C": {"prefactor_THz": 18.0, "log10_of_the_rate_per_second": {"r²SCAN": 8.8, "HSE06": 8.6, "DD-PBE0": 8.5, "HISS": 7.8, "HSE06, relaxed": 8.5}, "range_in_decades": 1.0, "H's_rate_over_D's": 2.3}}}, {"hop": "the proton moves to another O", "saddles_on_the_way": 2, "H_moves_Å": [3.51], "film's_change": {"furthest_move": "O by 0.62 Å", "move_over_0.5_Å": "1 O", "bonds_made": "1 Zn–O"}, "saddle": {"its_unstable_mode_moves_most": "H", "hydrogen": [{"nearest_O_Å": 1.083, "next_O_Å": 1.44, "between_those_O_Å": 2.47, "nearest_O's_metals": "Ga at 1.92 Å (4 O), Zn at 1.93 Å (4 O), In at 2.29 Å (6 O)", "Bader_charge_e": 0.61}], "atoms_within_3.5_Å_of_the_moving_H_xyz": "H 0.00 0.00 0.00; O -0.69 -0.82 -0.16; O 0.83 1.12 -0.39; Zn -1.94 0.19 0.90; In 0.57 -0.49 -2.05; Zn 2.37 0.02 0.42; O 2.05 -1.44 -0.79; Ga -0.75 -2.72 0.13; O -0.96 1.73 2.17; O -2.66 1.56 -0.18; O 2.11 0.34 2.41; In 0.45 3.23 -0.31; O -0.88 1.07 -3.08; Zn 1.02 2.07 2.56", "imaginary_wavenumber_cm⁻¹": 304}, "end": {"hydrogen_is": "a hydroxyl", "hydrogen": [{"nearest_O_Å": 1.001, "next_O_Å": 1.71, "between_those_O_Å": 2.57, "nearest_O's_metals": "Ga at 1.90 Å (4 O), Zn at 1.94 Å (5 O), In at 2.30 Å (6 O)", "Bader_charge_e": 0.6}]}, "end_over_the_start_eV": {"r²SCAN": 0.71, "HSE06": 0.73, "DD-PBE0": 0.73, "HISS": 0.77, "HSE06, relaxed": 0.73}, "barrier_eV": {"r²SCAN": 1.11, "HSE06": 1.16, "DD-PBE0": 1.17, "HISS": 1.26, "HSE06, relaxed": 1.16}, "barrier's_range_across_methods": {"eV": 0.14, "percent_of_their_mean": 12}, "zero-point_change_eV": -0.09, "rates": {"100 °C": {"prefactor_THz": 57.0, "log10_of_the_rate_per_second": {"r²SCAN": -1.3, "HSE06": -1.9, "DD-PBE0": -2.1, "HISS": -3.2, "HSE06, relaxed": -2.0}, "range_in_decades": 1.9, "H's_rate_over_D's": 2.3}, "250 °C": {"prefactor_THz": 27.0, "log10_of_the_rate_per_second": {"r²SCAN": 2.7, "HSE06": 2.2, "DD-PBE0": 2.1, "HISS": 1.3, "HSE06, relaxed": 2.2}, "range_in_decades": 1.4, "H's_rate_over_D's": 1.9}, "400 °C": {"prefactor_THz": 18.0, "log10_of_the_rate_per_second": {"r²SCAN": 4.9, "HSE06": 4.5, "DD-PBE0": 4.5, "HISS": 3.8, "HSE06, relaxed": 4.5}, "range_in_decades": 1.1, "H's_rate_over_D's": 1.7}}}, {"hop": "the proton moves to another O", "saddles_on_the_way": 2, "H_moves_Å": [4.65], "film's_change": {"furthest_move": "O by 1.54 Å", "move_over_0.5_Å": "5 O, 2 Zn and 1 In", "bonds_broken": "2 In–O and 2 Zn–O", "bonds_made": "1 In–O and 2 Zn–O"}, "saddle": {"its_unstable_mode_moves_most": "H", "hydrogen": [{"nearest_O_Å": 1.193, "next_O_Å": 1.31, "between_those_O_Å": 2.48, "nearest_O's_metals": "Ga at 1.85 Å (4 O), Zn at 1.94 Å (3 O)", "Bader_charge_e": 0.61}], "atoms_within_3.5_Å_of_the_moving_H_xyz": "H 0.00 0.00 0.00; O 0.53 -0.72 0.79; O -0.48 0.57 -1.07; Zn 1.84 -1.14 -0.57; Zn -2.31 -0.26 -0.30; O -1.94 1.37 1.35; Ga 0.44 -1.19 2.58; Zn -0.22 2.21 1.92; O -1.93 -1.72 -1.47; In -0.64 2.69 -1.20; O 0.80 2.88 0.44; In -0.51 -1.04 -2.82; O 3.12 0.14 -0.04; O 1.22 -2.13 -2.00", "imaginary_wavenumber_cm⁻¹": 1091}, "end": {"hydrogen_is": "a hydroxyl", "hydrogen": [{"nearest_O_Å": 0.987, "next_O_Å": 1.78, "between_those_O_Å": 2.75, "nearest_O's_metals": "Ga at 1.85 Å (4 O), Zn at 1.99 Å (4 O)", "Bader_charge_e": 0.62}]}, "end_over_the_start_eV": {"r²SCAN": 0.02, "HSE06": -0.03, "DD-PBE0": -0.02, "HISS": 0.0, "HSE06, relaxed": -0.02}, "barrier_eV": {"r²SCAN": 1.16, "HSE06": 1.29, "DD-PBE0": 1.33, "HISS": 1.56, "HSE06, relaxed": 1.23}, "barrier's_range_across_methods": {"eV": 0.39, "percent_of_their_mean": 30}, "zero-point_change_eV": -0.2, "rates": {"100 °C": {"prefactor_THz": 76000.0, "log10_of_the_rate_per_second": {"r²SCAN": 1.2, "HSE06": -0.5, "DD-PBE0": -1.1, "HISS": -4.2, "HSE06, relaxed": 0.3}, "range_in_decades": 5.3, "H's_rate_over_D's": 6.4}, "250 °C": {"prefactor_THz": 12000.0, "log10_of_the_rate_per_second": {"r²SCAN": 4.9, "HSE06": 3.7, "DD-PBE0": 3.3, "HISS": 1.1, "HSE06, relaxed": 4.3}, "range_in_decades": 3.8, "H's_rate_over_D's": 3.5}, "400 °C": {"prefactor_THz": 5100.0, "log10_of_the_rate_per_second": {"r²SCAN": 7.0, "HSE06": 6.1, "DD-PBE0": 5.7, "HISS": 4.0, "HSE06, relaxed": 6.5}, "range_in_decades": 2.9, "H's_rate_over_D's": 2.6}}, "notes": ["Its prefactor is unusually large, as the modes are much softer at the saddle. The harmonic rate may be too high, or another of its saddles may limit it."]}]}, {"charge": "−1", "start": {"hydrogen_is": "H on metal", "hydrogen": [{"nearest_O_Å": 2.468, "its_metals": "In at 1.78 Å (4 O), In at 2.28 Å (5 O)", "Bader_charge_e": -0.42}]}, "search": "22 relaxations at neighbouring places, 15 NEBs and 22 saddles", "ionising": "It can give electrons to the conduction band, as it becomes a hydroxyl. In r²SCAN the lowest such way found has its top 0.95 eV over the start. That is only an upper bound, and has no rate, since the band lies well over its true edge at this k-point.", "hops": [{"hop": "from H on metal to a hydroxyl", "saddles_on_the_way": 1, "H_moves_Å": [1.37], "film's_change": {"furthest_move": "Zn by 0.24 Å"}, "saddle": {"its_unstable_mode_moves_most": "H", "hydrogen": [{"nearest_O_Å": 1.449, "next_O_Å": 2.86, "between_those_O_Å": 3.2, "nearest_O's_metals": "Zn at 1.97 Å (4 O), In at 2.14 Å (6 O), In at 2.23 Å (5 O)", "its_metals": "In at 1.87 Å (4 O)", "Bader_charge_e": -0.06}], "atoms_within_3.5_Å_of_the_moving_H_xyz": "H 0.00 0.00 0.00; O -0.99 -1.05 0.17; In 1.41 0.44 -1.15; Zn -0.53 -1.55 2.02; In -0.93 1.85 1.80; In -2.77 -0.17 -0.62; O 0.41 -0.83 -2.71; In -0.48 -2.43 -1.50; O -1.96 1.16 -2.08; O -0.42 3.08 0.17; O -1.27 0.11 2.91; O 3.11 -0.73 -0.88; Zn -0.83 2.75 -1.71; O 0.75 1.87 -2.69; O -2.97 1.26 1.02; Zn 1.53 2.99 0.51; O 2.77 -0.24 2.07", "imaginary_wavenumber_cm⁻¹": 1075}, "end": {"hydrogen_is": "a hydroxyl", "hydrogen": [{"nearest_O_Å": 0.997, "next_O_Å": 2.95, "between_those_O_Å": 3.24, "nearest_O's_metals": "Zn at 2.06 Å (4 O), In at 2.22 Å (6 O), In at 2.35 Å (5 O)", "Bader_charge_e": 0.44}], "trapped_electrons": {"of_the_highest_filled_level": "In with 4 O has 18% (and gains 0.64 e)"}}, "end_over_the_start_eV": {"r²SCAN": 0.06, "HSE06": 0.13, "DD-PBE0": 0.2, "HISS": 0.47, "HSE06, relaxed": 0.08}, "barrier_eV": {"r²SCAN": 0.57, "HSE06": 0.63, "DD-PBE0": 0.66, "HISS": 0.8, "HSE06, relaxed": 0.63}, "barrier's_range_across_methods": {"eV": 0.23, "percent_of_their_mean": 34}, "zero-point_change_eV": -0.06, "rates": {"100 °C": {"prefactor_THz": 85.0, "log10_of_the_rate_per_second": {"HSE06": 5.4, "DD-PBE0": 5.0, "HISS": 3.1, "HSE06, relaxed": 5.4}, "range_in_decades": 2.3, "H's_rate_over_D's": 2.8}, "250 °C": {"prefactor_THz": 38.0, "log10_of_the_rate_per_second": {"HSE06": 7.5, "DD-PBE0": 7.2, "HISS": 5.9, "HSE06, relaxed": 7.5}, "range_in_decades": 1.7, "H's_rate_over_D's": 1.9}, "400 °C": {"prefactor_THz": 28.0, "log10_of_the_rate_per_second": {"HSE06": 8.7, "DD-PBE0": 8.5, "HISS": 7.4, "HSE06, relaxed": 8.7}, "range_in_decades": 1.3, "H's_rate_over_D's": 1.7}}, "notes": ["At the saddle, in r²SCAN, the highest filled level lies over the conduction edge or within 0.3 eV of it, so in a larger cell the band may take its electrons.", "At the end, in r²SCAN, HSE06, HISS and relaxed HSE06, the highest filled level lies over the conduction edge or within 0.3 eV of it, so in a larger cell the band may take its electrons."]}, {"hop": "H moves among the metals", "saddles_on_the_way": 1, "H_moves_Å": [2.6], "film's_change": {"furthest_move": "O by 1.35 Å", "move_over_0.5_Å": "2 O", "bonds_broken": "2 In–O and 1 Zn–O", "bonds_made": "2 In–O"}, "saddle": {"its_unstable_mode_moves_most": "O", "hydrogen": [{"nearest_O_Å": 2.396, "its_metals": "In at 1.84 Å (4 O), In at 2.06 Å (5 O)", "Bader_charge_e": -0.41}], "moving_O's_metals": "Zn at 1.95 Å (4 O), In at 2.09 Å (6 O), In at 2.29 Å (5 O)", "atoms_within_3.5_Å_of_the_moving_O_xyz": "O 0.00 0.00 0.00; Zn 0.34 -0.87 1.72; In -1.85 0.50 -0.83; In 0.61 -1.57 -1.55; H 2.21 -0.57 -0.71; In -0.08 2.35 1.52; O -1.50 -1.42 -1.98; O -0.44 0.72 2.76; O -2.17 1.89 0.84; O -1.06 1.80 -2.34; In 2.61 0.91 -1.72; O -0.75 -2.57 1.93; O 1.30 -0.15 -3.11; O 1.93 -1.88 2.18", "imaginary_wavenumber_cm⁻¹": 37}, "end": {"hydrogen_is": "H on metal", "hydrogen": [{"nearest_O_Å": 2.381, "its_metals": "In at 1.82 Å (4 O), In at 2.05 Å (5 O)", "Bader_charge_e": -0.42}]}, "end_over_the_start_eV": {"r²SCAN": 0.57, "HSE06": 0.64, "DD-PBE0": 0.65, "HISS": 0.73, "HSE06, relaxed": 0.64}, "barrier_eV": {"r²SCAN": 0.88, "HSE06": 0.95, "DD-PBE0": 0.97, "HISS": 1.07}, "barrier's_range_across_methods": {"eV": 0.19, "percent_of_their_mean": 20}, "zero-point_change_eV": -0.02, "rates": {"100 °C": {"prefactor_THz": 2.6, "log10_of_the_rate_per_second": {"r²SCAN": 0.5, "HSE06": -0.4, "DD-PBE0": -0.6, "HISS": -2.1}, "range_in_decades": 2.6, "H's_rate_over_D's": 1.0}, "250 °C": {"prefactor_THz": 2.5, "log10_of_the_rate_per_second": {"r²SCAN": 3.9, "HSE06": 3.2, "DD-PBE0": 3.1, "HISS": 2.1}, "range_in_decades": 1.8, "H's_rate_over_D's": 1.0}, "400 °C": {"prefactor_THz": 2.4, "log10_of_the_rate_per_second": {"r²SCAN": 5.8, "HSE06": 5.3, "DD-PBE0": 5.2, "HISS": 4.4}, "range_in_decades": 1.4, "H's_rate_over_D's": 1.0}}, "notes": ["At the saddle, relaxing in HSE06 led to another structure, with a move of 0.7 Å, so that has no value."]}]}], "note_on_the_runs": "A run of rough relaxations has up to four, with the time of all and the steps of the longest.", "run_times": ["rough r²SCAN relaxations of a search, in our DFT code, 11 runs (172 atoms): 139 to 728 s each on 8 vCPUs (AMD EPYC, Intel Xeon).", "rough r²SCAN bands, with their saddles and descents, in our DFT code, 64 runs (172 atoms): 244 to 2,720 s each on 8 vCPUs (AMD EPYC, Intel Xeon).", "r²SCAN saddle search and single point, in our DFT code, 6 runs (172 atoms): 314 to 407 s each on 8 vCPUs (AMD EPYC).", "single points in HSE06, DD-PBE0, HISS, with the search for lower states, in our DFT code, 9 runs (172 atoms): 41 to 99 s each on one H200.", "HSE06 saddle search and single point, in our DFT code, 5 runs (172 atoms): 30 to 74 s each on one H200.", "r²SCAN relaxation and single point, in our DFT code, 5 runs (172 atoms): 237 to 441 s each on 8 vCPUs (AMD EPYC).", "HSE06 relaxation and single point, in our DFT code, 5 runs (172 atoms): 21 to 30 s each on one H200.", "the whole cell's rough r²SCAN force constants, by finite differences, in our DFT code, 7 runs (172 atoms): 169 to 207 s each on one H200.", "single points in HSE06, DD-PBE0, HISS, with the search for lower states, in our DFT code (172 atoms): 51 s on one H100."]}